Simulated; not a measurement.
{"conductor": "Al (fcc)", "boundary": "Σ33 (554)[1-10] symmetric tilt boundary", "disorientation_deg": 59.0, "series": ["The resistance of grain boundaries in Al (fcc): symmetric tilt about [1-10]", "The resistance of the Σ33 (554)[1-10] symmetric tilt boundary in cubic conductors"], "method": "Landauer transmission at zero bias between two semi-infinite perfect crystals, from plane-wave PAW DFT in our DFT code, in r²SCAN, PBEsol and LAK (the meta-GGA of Lebeda, Aschebrock and Kümmel), all on one structure. The junction's potential comes from a slab of 222 atoms, with about 15 Å or more of each crystal, k-points that span 38 Å or more, a Gaussian smearing of 0.1 eV and no search for lower electronic states. Each crystal's potential comes from a bulk run of its own. The plane waves fade out smoothly around 300 eV in r²SCAN, 300 eV in PBEsol and 570 eV in LAK. The conductance per area, G, is averaged over the electrons' energies at 300 K, with the atoms at rest, and is summed over 335 inequivalent k-points in r²SCAN, which the program refined. With G₁ and G₂ the perfect crystals' ballistic conductances, the specific resistance is 1/G − (1/G₁ + 1/G₂)/2, a formula that takes the arriving electrons' directions to be randomised. 1 fΩ m² is 10⁻¹⁵ Ω m². In r²SCAN, PBEsol and LAK we left out the program's second self-consistent run, at 300 K and on refined k-points.", "structure_found_by": "The clean boundary is flat, ordered and at 0 K. 1,560 trials on interatomic potentials, ranked by the learned potential PET-MAD, proposed its forms. r²SCAN relaxed the best in a periodic bicrystal, whose boundaries are about 19 Å apart, and this is the lowest that ended soundly, or the simplest that ties with it. It was then set between two perfect crystals at r²SCAN's lattice, which were held at the offset of that bicrystal's grains, and r²SCAN relaxed the 25 Å between them again, in a slab with about 7 Å or more of each.", "tests": "On 15 ordered grain boundaries in 11 conductors, 25 Å of each crystal in the slab changed the resistance by at most 0.5%. Relaxing a region about 10 Å thicker around each of those boundaries changed its resistance by at most 2%. As a second code, SIESTA with TBtrans repeated 200 of our smaller ordered boundaries in PBEsol, on the same structures and by the same formula. Of those, 95 had a guest, and 183 were drawn at random. It gave no result on 2 more. Our DFT code's whole resistance differed from SIESTA's by a median 1.3%, and by at most 20%.", "lab_check": "This method missed its lab check. As a share of what measured polycrystals show for each boundary crossed, which is itself uncertain by up to twofold, the median resistance of clean coincidence boundaries was about 90% in Al, 20% in Cu and 20% in Ni. Against less certain measurements it was about 50% in Au and 80% in Mo. Aluminium's coherent twin resisted 9 times as much as in its one measurement, in each of two programs. Earlier studies by this method missed too, as real boundaries in bulk metals resisted more than the calculated ones.", "results": {"r²SCAN": {"specific_resistance_fOhm_m2": 0.297, "conductance_per_fOhm_m2": 0.9859, "perfect_crystal's_ballistic_conductance_per_fOhm_m2": 1.39, "percent_of_channels_reflected": 29.3, "program's_estimate_of_the_k_sum's_error_in_the_conductance_percent": 0.7}, "PBEsol": {"specific_resistance_fOhm_m2": 0.261, "conductance_per_fOhm_m2": 1.062, "perfect_crystal's_ballistic_conductance_per_fOhm_m2": 1.47, "percent_of_channels_reflected": 27.7, "program's_estimate_of_the_k_sum's_error_in_the_conductance_percent": 0.7}, "LAK": {"specific_resistance_fOhm_m2": 0.306, "conductance_per_fOhm_m2": 0.9643, "perfect_crystal's_ballistic_conductance_per_fOhm_m2": 1.37, "percent_of_channels_reflected": 29.5, "program's_estimate_of_the_k_sum's_error_in_the_conductance_percent": 0.6}}, "range_across_methods_as_percent_of_their_mean": 15.8, "resistivity_that_one_such_boundary_across_a_line_every_10_nm_would_add_uOhm_cm": {"r²SCAN": 2.97, "PBEsol": 2.61, "LAK": 3.06}, "copper_calculated_likewise": {"boundary": "Σ33 (554)[1-10] symmetric tilt boundary", "specific_resistance_fOhm_m2": {"r²SCAN": 0.113, "PBEsol": 0.114, "LAK": 0.115}, "this_boundary's_over_that": {"r²SCAN": 2.6, "PBEsol": 2.3, "LAK": 2.7}}, "the_boundary": {"about": "In r²SCAN, for the clean boundary in the periodic bicrystal. A bond joins atoms within 3.41 Å. An atom is disturbed if its neighbours lie, as a root mean square, over a tenth of the shortest bond from their places in either grain.", "lattice_constants_A": [3.995, 3.995, 3.995], "energy_J_m2": 0.44, "excess_volume_A3_per_A2": 0.34, "repeat's_area_A2": 64.8, "the_boundary's_plane_is": "a glide plane", "disturbed_atoms_per_nm2": 21.6, "net_bonds_missing_per_nm2": 9.3, "shortest_distances_A": {"bicrystal": {"Al–Al": 2.64}, "bulk": {"Al–Al": 2.82}}}, "its_electrons": {"method": "r²SCAN", "percent_reflected_at_0.15_eV_below_the_Fermi_level_at_it_and_0.15_eV_above": [29, 29, 28]}, "structure": {"repeat_in_the_plane_A": [[2.8246, 0.0, 0.0], [0.0, 22.9476, 0.0]], "lower_crystal": {"fills_the_heights_below_A": 6.56, "vectors_A": [[-2.8246, 0.0, 0.0], [0.0, -22.9476, 0.0], [1.4123, 2.4338, 0.2459]], "atoms_A": [["Al", 0.706, 15.994, 9.387]]}, "atoms_between_A": [["Al", 2.118, 12.173, 6.688], ["Al", 0.706, 14.606, 6.946], ["Al", 2.118, 17.042, 7.182], ["Al", 0.706, 19.479, 7.432], ["Al", 2.118, 21.909, 7.683], ["Al", 0.706, 1.387, 7.942], ["Al", 2.118, 3.823, 8.179], ["Al", 0.706, 6.257, 8.417], ["Al", 2.118, 8.694, 8.657], ["Al", 0.706, 11.126, 8.9], ["Al", 2.118, 13.561, 9.155], ["Al", 0.706, 16.009, 9.39], ["Al", 2.118, 18.451, 9.642], ["Al", 0.706, 20.885, 9.905], ["Al", 2.118, 0.346, 10.186], ["Al", 0.706, 2.779, 10.407], ["Al", 2.118, 5.222, 10.635], ["Al", 0.706, 7.665, 10.874], ["Al", 2.118, 10.095, 11.123], ["Al", 0.706, 12.512, 11.371], ["Al", 2.118, 14.963, 11.586], ["Al", 0.706, 17.417, 11.834], ["Al", 2.118, 19.865, 12.102], ["Al", 0.706, 22.244, 12.455], ["Al", 2.118, 1.722, 12.641], ["Al", 0.706, 4.179, 12.843], ["Al", 2.118, 6.642, 13.079], ["Al", 0.706, 9.08, 13.345], ["Al", 2.118, 11.476, 13.627], ["Al", 0.706, 13.902, 13.789], ["Al", 2.118, 16.373, 14.003], ["Al", 0.706, 18.85, 14.266], ["Al", 2.118, 21.196, 14.782], ["Al", 0.706, 0.685, 14.913], ["Al", 2.118, 3.137, 15.043], ["Al", 0.706, 5.626, 15.251], ["Al", 2.118, 8.071, 15.543], ["Al", 0.706, 10.435, 15.946], ["Al", 2.118, 12.865, 16.06], ["Al", 0.706, 15.309, 16.158], ["Al", 2.118, 17.862, 16.387], ["Al", 0.706, 20.143, 17.225], ["Al", 2.118, 22.602, 17.267], ["Al", 0.706, 2.117, 17.313], ["Al", 2.118, 4.6, 17.391], ["Al", 0.706, 7.152, 17.731], ["Al", 2.118, 9.475, 18.354], ["Al", 0.706, 11.921, 18.38], ["Al", 2.118, 14.359, 18.416], ["Al", 0.706, 16.792, 18.418], ["Al", 0.706, 5.318, 19.624], ["Al", 2.118, 2.885, 19.626], ["Al", 0.706, 0.447, 19.662], ["Al", 2.118, 20.949, 19.688], ["Al", 0.706, 18.626, 20.311], ["Al", 2.118, 16.074, 20.651], ["Al", 0.706, 13.591, 20.729], ["Al", 2.118, 11.129, 20.775], ["Al", 0.706, 8.669, 20.817], ["Al", 2.118, 6.389, 21.655], ["Al", 0.706, 3.836, 21.884], ["Al", 2.118, 1.392, 21.982], ["Al", 0.706, 21.909, 22.096], ["Al", 2.118, 19.545, 22.498], ["Al", 0.706, 17.1, 22.79], ["Al", 2.118, 14.61, 22.999], ["Al", 0.706, 12.158, 23.129], ["Al", 2.118, 9.723, 23.259], ["Al", 0.706, 7.376, 23.775], ["Al", 2.118, 4.899, 24.039], ["Al", 0.706, 2.428, 24.252], ["Al", 2.118, 0.002, 24.414], ["Al", 0.706, 20.554, 24.697], ["Al", 2.118, 18.115, 24.962], ["Al", 0.706, 15.653, 25.199], ["Al", 2.118, 13.196, 25.401], ["Al", 0.706, 10.77, 25.587], ["Al", 2.118, 8.392, 25.94], ["Al", 0.706, 5.943, 26.207], ["Al", 2.118, 3.49, 26.456], ["Al", 0.706, 1.038, 26.671], ["Al", 2.118, 21.569, 26.919], ["Al", 0.706, 19.139, 27.168], ["Al", 2.118, 16.696, 27.407], ["Al", 0.706, 14.253, 27.635], ["Al", 2.118, 11.82, 27.855], ["Al", 0.706, 9.412, 28.136], ["Al", 2.118, 6.977, 28.399], ["Al", 0.706, 4.535, 28.651], ["Al", 2.118, 2.087, 28.887], ["Al", 0.706, 22.6, 29.141], ["Al", 2.118, 20.167, 29.384], ["Al", 0.706, 17.731, 29.625], ["Al", 2.118, 15.296, 29.863], ["Al", 0.706, 12.861, 30.1], ["Al", 2.118, 10.435, 30.358], ["Al", 0.706, 8.005, 30.61], ["Al", 2.118, 5.568, 30.86], ["Al", 0.706, 3.132, 31.096], ["Al", 2.118, 0.699, 31.353]], "upper_crystal": {"fills_the_heights_above_A": 31.481, "vectors_A": [[2.8246, 0.0, 0.0], [0.0, 22.9476, 0.0], [-1.4123, -2.4338, 0.2459]], "atoms_A": [["Al", 2.118, 6.954, 28.408]]}}, "run_times": ["r²SCAN relaxation between two leads, in our DFT code (156 atoms): 116 s on 32 vCPUs (AMD EPYC 9755).", "r²SCAN transmission in our DFT code (222 atoms): 772 s on 32 vCPUs (AMD EPYC).", "PBEsol transmission in our DFT code (222 atoms): 1,355 s on 32 vCPUs (Intel Xeon).", "LAK transmission in our DFT code (222 atoms): 2,184 s on 32 vCPUs (AMD EPYC 9755)."]}